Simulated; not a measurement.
{"formula": "Mn3Co", "space_group": "I4/mmm", "property": "surface energy and work function", "of": {"face": "(1 1 4)", "termination": "Mn3Co, with Mn3Co at 2.12 Å beneath it as cut"}, "method": {"name": "r²SCAN on a slab", "program": "dft", "known_error": "In our r²SCAN tests on four faces of Fe and Ni, work functions were 0.25 to 1.0 eV too low, and Fe's mean surface energy matched measurement; other magnets' are untested."}, "notes": ["The slab was started in the crystal's magnetic order, and no other was tried at the face.", "The surface stress is rough: in our test on one face of a metal, it went from 0.8 to 1.9 N/m with the mesh and the thickness.", "The moments are sizes, for each element's outermost atoms, however deep those lie. Each is within a sphere whose radius is about 0.4 of its atom's shortest bond, so a change in that bond at the face changes the value by that alone.", "The cut breaks 24.6 Mn–Co (2.56 to 2.86 Å) and 24.6 Mn–Mn (2.53 to 2.85 Å) bonds per nm², for the two new faces together.", "The slab is bare and stoichiometric. A learned potential (PET-OMat) chose its cut and starting positions, from which r²SCAN relaxed it. A reconstruction may have been missed, and no other thickness was tried.", "The remaining notes are on the crystal's structure and ground state.", "r²SCAN puts the magnetic metals Cr, Fe and Co too low in energy beside many of their compounds, so one that has been made can seem unstable, most of all where that element is among its competing phases.", "r²SCAN can give a metal moments that are too large, or that the real one lacks, and can choose the wrong order.", "r²SCAN's large moments on Mn made several metals' volumes over 5% too large in our tests."], "caution": "The crystal's structure or ground state is in some doubt; see the notes after the results.", "structure": {"cell": {"a": 4.038, "c": 12.724}, "sites": [["Mn", "4c", 0, 0.5, 0], ["Mn", "4d", 0, 0.5, 0.25], ["Mn", "4e", 0, 0, 0.1302], ["Co", "4e", 0, 0, 0.3769]], "relaxed_in": "r²SCAN", "starting_structure": "a calculated one from the Alexandria database", "slab": {"atoms": 48, "thickness_A": 12.7, "surface_cell": {"a": 5.71, "b": 9.01, "gamma": 71.5}}}, "values": {"surface_energy_J_per_m2": 1.97, "work_function_eV": 4.55, "tensile_surface_stress_averaged_over_directions_N_per_m": 0.6, "outer_atoms_move_out_from_slab_middle_A": {"Mn": {"least": -0.1, "greatest": 0.07}, "Co": {"least": -0.18, "greatest": -0.06}}, "moment_within_spheres_of_topmost_atoms_μB": {"Mn": 3.75, "Co": 1.73}, "their_moment_within_spheres_in_the_crystal_μB": {"Mn": 3.47, "Co": 1.6}}, "ground_state": {"method": "r²SCAN", "program": "dft", "energy_above_hull_meV_per_atom": 71, "magnetic_order": "ferrimagnetic"}, "notes_on_the_results": {"notes": ["The remaining notes are on the crystal's structure and ground state.", "The crystal's relaxation moved far from the starting structure.", "Another structure of this formula, one from the Materials Project in space group Cmcm, lies 7 meV per atom below the crystal."]}, "run_times": {"this_property": ["The learned potential PET-OMat, first guess at the structure, which DFT may not use (8 atoms): 9 s on 4 vCPUs (Intel Xeon).", "The learned potential PET-OMat, screening and relaxations of candidate slabs, 3 runs (at most 96 atoms): from 26 s (1 face) to 98 s (14 faces) on 16 vCPUs, summing to 2.8 min.", "r²SCAN relaxation in a fixed cell, 6 runs (spin-polarised, cell with vacuum): from 49 s (16 atoms, 81 k-points, 5 steps) to 8.1 min (64 atoms, 27 k-points, 10 steps) on 16 vCPUs (Intel Xeon), summing to 28 min.", "r²SCAN single point, 10 runs (spin-polarised): from 50 s (16 atoms, 196 k-points, cell with vacuum) to 6.6 min (64 atoms, 70 k-points, cell with vacuum) on 16 vCPUs (Intel Xeon), summing to 30 min.", "Together these used 16 vCPU-hours.", "These runs were for 6 cuts of its faces together."]}}